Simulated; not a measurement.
{"formula": "SrLaMnRuO6", "space_group": "Pc", "property": "magnetic ordering temperature, exchange couplings and magnons", "method": {"name": "r²SCAN linear response, with a classical Monte Carlo", "program": "The DFT code and UppASD 6.0.2"}, "notes": ["The spins are turned slightly, with all the electrons free to relax, and the energy is mapped on E = −Σ J e·e over pairs of unit vectors, so a positive J favours parallel spins.", "In a ferrimagnet the Curie–Weiss temperature describes only the susceptibility far above the transition, and says little about the transition itself.", "The response leaves out the U with which the crystal was relaxed.", "The Curie–Weiss temperature is much rougher than an ordering temperature, and can have the wrong sign where couplings compete.", "A coupling's neighbours are the number of such pairs that an atom of its first site has, on average.", "The remaining notes are on the crystal's structure and ground state.", "r²SCAN+U can choose the wrong magnetic order, or give one to a crystal that really has none."], "caution": "Some of these results are doubtful; see the notes after them.", "values": {"curie_temperature_K": 236, "mean_field_temperature_K": 381, "curie_weiss_temperature_K": -433, "model_keeps_the_order": true, "magnon_bandwidth_meV": 89, "spin_wave_stiffness_meV_Å2": 357, "exchange_stiffness_pJ_per_m": 2.3, "mean_spins_with_what_they_induce_μB": {"Mn": 4.46, "Ru": 2.46}, "chief_couplings": [{"pair": "Mn–Ru", "distance_Å": 3.95, "neighbours": 3, "spins": "opposed", "J_meV": -26.3}, {"pair": "Mn–Ru", "distance_Å": 3.97, "neighbours": 1, "spins": "opposed", "J_meV": -14.5}, {"pair": "Mn–Ru", "distance_Å": 4.03, "neighbours": 2, "spins": "opposed", "J_meV": -7.6}, {"pair": "Mn–Mn", "distance_Å": 5.59, "neighbours": 4, "spins": "parallel", "J_meV": -0.9}, {"pair": "Mn–Mn", "distance_Å": 7.93, "neighbours": 2, "spins": "parallel", "J_meV": -2.3}, {"pair": "Mn–Mn", "distance_Å": 7.98, "neighbours": 4, "spins": "parallel", "J_meV": -2.5}]}, "structure": {"cell": {"a": 5.606, "b": 5.678, "c": 9.703, "beta": 125.18}, "sites": [["Sr", "2a", 0, 0.2169, 0], ["La", "2a", 0.4856, 0.2944, 0.5011], ["Mn", "2a", 0.7441, 0.2431, 0.2506], ["Ru", "2a", 0.2433, 0.2474, 0.7494], ["O", "2a", 0.0055, 0.4575, 0.7849], ["O", "2a", 0.0916, 0.0359, 0.2912], ["O", "2a", 0.4114, 0.479, 0.2087], ["O", "2a", 0.4838, 0.0504, 0.7069], ["O", "2a", 0.5508, 0.2733, 0.99], ["O", "2a", 0.9175, 0.2344, 0.5079]], "relaxed_in": "r²SCAN+U (U = 1.7 eV on Mn)", "starting_structure": "a calculated one from the Materials Project"}, "ground_state": {"method": "r²SCAN+U", "program": "dft", "energy_above_hull_meV_per_atom": 0, "magnetic_order": "ferrimagnetic"}, "notes_on_the_results": {"notes": ["In this calculation it is an insulator, with a gap of 0.12 eV. That is judged on a k-mesh, between whose points so narrow a gap may close.", "All of one atom's couplings add up to: Mn +90.3, Ru +106 meV. In such a sum each counts as positive where it favours this order. The model fades them out between 7 and 14 Å, and each sum is of the faded ones, though the chief couplings are given whole. In the model, parallel spins lie 112 meV per spin above this order, with the structure held.", "In the model this order is stable against every small turn, so no spiral, canting or other order lies lower.", "The magnons are from linear spin-wave theory without anisotropy. Their stiffness is the geometric mean of three principal values that run from 240 to 460 meV Å².", "The response is on a k-mesh of 108 points, with a smearing of 0.05 eV. The DFT code warned that this smearing is too wide for a gap on that mesh, so the couplings may be far from those at 0 K. The DFT code warned that this mesh is coarse for partly filled bands, so the couplings may be far off.", "Moments on 4d and 5d elements, here Ru, often shrink when they're turned far, which this model leaves out.", "With the same couplings, quantum spins that all had one S would have mean-field and Curie–Weiss temperatures (S + 1)/S times as large as these classical ones. But the model's moments differ in size, and if the real spins do too, no such factor holds.", "For Cr, Mn, Fe and Ni, r²SCAN's couplings are usually too strong (judging by Alaei et al., arXiv:2504.15764). Classical spins order too low, which partly hides that in the temperature.", "The remaining notes are on the crystal's structure and ground state.", "The crystal has moments on Ru, which has no U, and in our tests on such compounds the gap in r²SCAN+U was typically a third of HSE06's.", "The ground state leaves out spin–orbit coupling, which is strong on Ru, and can change or remove the moments, and with them the order and any gap."]}, "run_times": {"this_property": ["r²SCAN single point (20 atoms, 75 k-points, spin-polarised, light settings): 30 s on 16 vCPUs (AMD EPYC).", "r²SCAN single point with exchange couplings (20 atoms, 108 k-points, spin-polarised): 7.2 min on 16 vCPUs (Intel Xeon).", "UppASD, classical Heisenberg Monte Carlo temperature scan with the model's ground state and spin waves (4 spins and 356 couplings per cell, supercells of some thousands of spins): 2.1 min on 2 vCPUs (AMD EPYC).", "Together these used 2.1 vCPU-hours."]}}